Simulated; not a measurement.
{"formula": "Ca2CuIrN2", "space_group": "Pmmm", "property": "orbital make-up of the electronic states", "method": {"name": "r²SCAN, with Löwdin's projections of the states", "program": "our DFT code", "known_error": "In our tests on 61 crystals, our DFT code and VASP agreed within 0.05 eV on a centre and 1 point on a share nine times in ten, but another choice of orbitals often changes a share by 10 to 60% of itself, and typically moves a centre by 0.1 eV, or by 0.3 for an early metal's d and 0.7 for a metal's p."}, "notes": ["Our DFT code projects the states on free atoms' orbitals, made orthogonal by Löwdin's method, and our own script averages over energy, so counts and shares are approximate.", "A shell's centre is the mean energy of the middle 80% of its filled states, over all its element's atoms, and its marks are the means around their 10% and 90% points. Its count includes its share of the bonds, so a formally empty shell has one too.", "What a shell has below the lowest energy that is counted, as in the 2s bands of N, O and F, is left out, so its count can be short.", "Energies are from the Fermi level, and states are counted down to −12 eV. A shell may have gaps between its marks, so its centre is a mean and needn't be a level. Weight in a distant band can pull a mark far out, and the centre too.", "Densities of states are of both spins, and are converged to about 5%, except beside narrow peaks and in dips. Those at the Fermi level are averaged over about 0.1 eV, so beside a steep edge they take in its tail.", "The rest of the states lies in shells that aren't named, such as most elements' outer s, or in no orbital, as between the atoms. Most metals' empty p shells aren't projected on, so their neighbours' counts and shares take in part of that weight.", "The empty d shell of Ca is projected on for the shares, and not for the counts.", "The d shell of Ca is wide enough to take in part of the neighbours' states, so its weight at the Fermi level can be too high.", "These states are calculated without spin–orbit coupling, which would split Ir 5d."], "structure": {"cell": {"a": 3.693, "b": 3.696, "c": 7.009}, "sites": [["Ca", "2q", 0, 0, 0.2427], ["Cu", "1f", 0.5, 0.5, 0], ["Ir", "1h", 0.5, 0.5, 0.5], ["N", "1b", 0.5, 0, 0], ["N", "1g", 0, 0.5, 0.5]], "relaxed_in": "r²SCAN", "starting_structure": "a calculated one from the Open Quantum Materials Database"}, "values": {"filled_shells": {"Cu 3d": {"electrons_per_atom": 9.5, "centre_eV": -2.99, "lower_mark_eV": -4.3, "upper_mark_eV": -1.4}, "Ir 5d": {"electrons_per_atom": 7.7, "centre_eV": -2.62, "lower_mark_eV": -6.2, "upper_mark_eV": -0.9}, "N 2p": {"electrons_per_atom": 4.5, "centre_eV": -4.01, "lower_mark_eV": -6.7, "upper_mark_eV": -0.8}}, "states_at_the_fermi_level_per_eV_per_atom": 0.22, "mean_states_per_eV_per_atom_in_ranges_from_the_fermi_level": {"−1.5 to 0 eV": 0.56, "−0.3 to 0 eV": 0.42, "0 to 0.3 eV": 0.14, "0 to 1.5 eV": 0.17}, "shares_at_the_fermi_level_percent": {"N 2p": 38, "Ir 5d": 30, "Cu 3d": 16, "Ca 3d": 10, "the rest": 6}, "states_at_the_fermi_level_per_eV_per_atom_of_its_element": {"Ca 3d": 0.069, "Cu 3d": 0.21, "Ir 5d": 0.4, "N 2p": 0.25}}, "ground_state": {"method": "r²SCAN", "program": "our DFT code", "energy_above_hull_meV_per_atom": 7, "magnetic_order": "none"}, "notes_on_the_results": {"notes": ["Within 1.5 eV of the Fermi level the density of states, per eV and atom and averaged over about 0.1 eV, is highest (0.79) at the lower end of that range. Within 1.5 eV of the Fermi level it is lowest (0.14) at +0.25 eV."]}, "run_times": {"this_property": ["Our DFT code, r²SCAN single point with density of states, 2 runs (6 atoms, 500 k-points, 3,240-point k-mesh for the density of states): 15 to 16 s each on 16 vCPUs (AMD EPYC).", "Of these, the runs added for the analysis of the shells (methods run: r²SCAN) used 4.3 vCPU-minutes.", "Of these, the runs added for the analysis of the Fermi level (methods run: r²SCAN) used 4.0 vCPU-minutes.", "A calculation may also rest on runs that weren't added for it."]}}